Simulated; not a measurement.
{"formula": "BN", "space_group": "F-43m", "property": "a dopant's or impurity's charge states, levels and formation energy", "of": {"defect": "V on B's site"}, "series": ["Guests on B's site in BN (F-43m)", "V on B's site in different crystals"], "results": {"r²SCAN": {"method": {"name": "r²SCAN supercell at one k-point, searched from several starting structures in PBEsol, corrected for its size, and set against HSE06's band edges, with the energies of the states that are stable or nearly so from a larger supercell of 280 atoms", "program": "VASP 6.6.1 for the supercells and the alignment of the band edges, and our DFT code for the host's permittivities, gap in HSE06 and competing phases, with our own scripts for the search, the relaxations and the size correction", "known_error": "As it's run here, against 45 measured levels of 3d metals on a site (19 in Si or Ge), this method was 0.21 eV off on average, or 17% of the gap (101% at worst), and mostly too high, where guessing mid-gap is 24% off. Any that it didn't find in the gap (8) count as at its edge. That missed our pass mark, since it often mistook the change from one guest to another. As it's run here, 30 levels of 3d metals were 0.19 eV from measured ones on average, or 22% of their mean depth, and mostly too high. Any that it didn't find in the gap (1) count as at its edge. The tests of the method as it's run here weren't blind: the calculation, and our rules for which values count, were refined after results on those cases had been seen, though nothing was fitted to them. With earlier builds and no larger supercell, a blind test passed our mark on 28 levels of Ti to Cu, nearly all in tetrahedral semiconductors, whose depths were 0.18 eV from measured ones on average (21% of the mean depth), though both in gaps of over 3.5 eV were 0.8 eV too high. Formation energies were checked only for 8 interstitial 3d metals in Si, and were 0.43 eV (16%) from measured ones on average, and mostly too low.", "formation_energies": "They are VASP's, all lowered by 0.28 eV, which is our DFT code's difference from it on single points at a charge of 0, each with its own elements. That is because VASP's PAW files here are lighter."}, "values": {"host_band_gap_in_HSE06_eV": 5.79, "stable_charges": [2, 1, 0, -1], "transition_levels": [{"charges": "+2/+1", "above_valence_band_eV": 0.78, "below_conduction_band_eV": 5.01}, {"charges": "+1/0", "above_valence_band_eV": 2.25, "below_conduction_band_eV": 3.54}, {"charges": "0/-1", "above_valence_band_eV": 5.6, "below_conduction_band_eV": 0.19}], "formation_energy_with_fermi_level_at_valence_band_top_eV": {"+2": 2.81, "+1": 3.59, "0": 5.84, "-1": 11.45, "-2": 18.18}, "formation_energy_with_fermi_level_in_mid_gap_eV": 5.84, "growth_for_these_energies": {"favours_the_defect": "most", "chemical_potentials_from_elements_at_0_K_eV": {"V": -0.96, "B": -0.88}, "in_equilibrium_with": ["solid VN from the Materials Project"]}, "unpaired_electrons": {"+2": 0, "+1": 1, "0": 2, "-1": 3}, "capture_of_a_carrier": {"charge_before": 1, "captures": "electron", "zero_phonon_line_eV": 3.54, "relaxation_energy_eV": 0.51, "mean_phonon_energy_meV": 129, "huang_rhys_factor": 3.9, "classical_barrier_to_nonradiative_capture_eV": 4.55, "emission_peak_if_radiative_eV": 3.03, "emission_width_at_300_K_eV": 0.61}}, "bader_charges": {"method": "Bader's partition of r²SCAN's density in our DFT code, on VASP's structures and spins, in units of e. They are usually much smaller than formal charges.", "by_the_cell's_charge": {"+2": {"guest": 1.99, "atom_that_it_replaces": 2.26, "nearest_neighbours": [{"element": "N", "count": 4, "mean_charge": -1.87, "in_the_perfect_crystal": -2.26}]}, "+1": {"guest": 1.83, "atom_that_it_replaces": 2.26, "nearest_neighbours": [{"element": "N", "count": 4, "mean_charge": -2.01, "in_the_perfect_crystal": -2.26}]}, "0": {"guest": 1.59, "atom_that_it_replaces": 2.26, "nearest_neighbours": [{"element": "N", "count": 4, "mean_charge": -2.13, "in_the_perfect_crystal": -2.26}]}, "−1": {"guest": 1.39, "atom_that_it_replaces": 2.26, "nearest_neighbours": [{"element": "N", "count": 4, "mean_charge": -2.23, "in_the_perfect_crystal": -2.26}]}}}, "second_code": {"method": "Our DFT code repeated the stable states in r²SCAN as single points on VASP's structures and spins, with its own PAW files and its own energies of the elements. It then searched each for a lower electronic state, with the spin free and the atoms held. The structures, the band edges, any change in a larger supercell and any hydrogen-like estimate are taken from the first calculation, so those aren't checked.", "levels_above_valence_band": {"(+2/+1)": {"VASP_eV": 0.78, "dft_eV": 0.78, "difference_as_percent_of_the_gap": -0.1}, "(+1/0)": {"VASP_eV": 2.25, "dft_eV": 2.27, "difference_as_percent_of_the_gap": 0.2}, "(0/−1)": {"VASP_eV": 5.6, "dft_eV": 5.63, "difference_as_percent_of_the_gap": 0.4}}, "formation_energy_from_the_elements_in_mid_gap": {"VASP_eV": 6.04, "dft_eV": 5.76, "difference_as_percent": -4.6}, "search_by_charge": {"+2": "It found no state more than 0.05 eV lower.", "+1": "It found no state more than 0.05 eV lower.", "0": "It found no state more than 0.05 eV lower.", "−1": "It found no state more than 0.05 eV lower."}}, "g0w0": {"method": "Our DFT code ran G₀W₀ from r²SCAN, without spin–orbit coupling, on the host's own cell, with a k-mesh of 6×6×6, and on the defect's closed shells, with the supercell's 128 sites and one k-point. A closed shell's quasiparticle gives the level with the atoms held, and our own code corrects that for the cell's size, taking its charge as a point. VASP's energy of the relaxation that follows is added where an electron leaves, and subtracted where one arrives. A level that takes several electrons at once is the mean of its steps. These levels weren't converged in the cell's size or checked against measurements, and a d or f level can depend strongly on the functional from which G₀W₀ starts.", "host's_gap_eV": 6.64, "levels": {"(+2/+1)": {"r²SCAN's_level_as_percent_of_HSE06's_gap": 13, "G₀W₀'s_level_above_its_valence_band_eV": 0.91, "as_percent_of_its_gap": 14, "steps": [{"from_charge": 2, "to_charge": 1, "G₀W₀'s_level_with_the_atoms_held_eV": 1.39, "r²SCAN's_relaxation_energy_eV": 0.48, "change_in_a_larger_supercell_eV": -0.01}]}}}}, "HSE06": {"method": {"name": "HSE06 supercell at one k-point, with the atoms relaxed from where r²SCAN left them after a search in PBEsol, and corrected for its size, with r²SCAN's changes of energy in a larger supercell of 280 atoms", "program": "Our DFT code, after the semilocal runs in VASP 6.6.1, with our own scripts for the search, the relaxations and the size correction", "known_error": "As it's run here, against 45 measured levels of 3d metals on a site (19 in Si or Ge), this method was 0.18 eV off on average, or 16% of the gap (101% at worst), where guessing mid-gap is 24% off. Any that it didn't find in the gap (7) count as at its edge. That missed our pass mark, since it often mistook the change from one guest to another. As it's run here, 30 levels of 3d metals were 0.18 eV from measured ones on average, or 21% of their mean depth. Any that it didn't find in the gap (5) count as at its edge. The tests of the method as it's run here weren't blind: the calculation, and our rules for which values count, were refined after results on those cases had been seen, though nothing was fitted to them."}, "values": {"host_band_gap_eV": 5.79, "stable_charges": [2, 1, 0, -1], "transition_levels": [{"charges": "+2/+1", "above_valence_band_eV": 0.25, "below_conduction_band_eV": 5.54}, {"charges": "+1/0", "above_valence_band_eV": 1.91, "below_conduction_band_eV": 3.88}, {"charges": "0/-1", "above_valence_band_eV": 5.45, "below_conduction_band_eV": 0.34}], "capture_of_a_carrier": {"charge_before": 1, "captures": "electron", "zero_phonon_line_eV": 3.88, "relaxation_energy_eV": 0.53, "mean_phonon_energy_meV": 132, "huang_rhys_factor": 4.0, "classical_barrier_to_nonradiative_capture_eV": 5.28, "emission_peak_if_radiative_eV": 3.35, "emission_width_at_300_K_eV": 0.63}}}, "DD-RSH-CAM": {"method": {"name": "DD-RSH-CAM supercell at one k-point, with the atoms relaxed from where r²SCAN left them after a search in PBEsol, and corrected for its size, with r²SCAN's changes of energy in a larger supercell of 280 atoms", "program": "Our DFT code, after the semilocal runs in VASP 6.6.1, with our own scripts for the search, the relaxations and the size correction", "known_error": "As it's run here, against 42 measured levels of 3d metals on a site (19 in Si or Ge), this method was 0.23 eV off on average, or 19% of the gap (89% at worst), where guessing mid-gap is 24% off. Any that it didn't find in the gap (7) count as at its edge. That missed our pass mark, since it often mistook the change from one guest to another. It gave no value for 3 more. As it's run here, 27 levels of 3d metals were 0.44 eV from measured ones on average, or 51% of their mean depth. We count that as a miss. Any that it didn't find in the gap (7) count as at its edge. It gave no value for 3 more, which may be the harder ones. The tests of the method as it's run here weren't blind: the calculation, and our rules for which values count, were refined after results on those cases had been seen, though nothing was fitted to them."}, "values": {"host_band_gap_eV": 6.54, "stable_charges": [2, 1, 0, -1], "transition_levels": [{"charges": "+2/+1", "above_valence_band_eV": 0.39, "below_conduction_band_eV": 6.15}, {"charges": "+1/0", "above_valence_band_eV": 2.06, "below_conduction_band_eV": 4.48}, {"charges": "0/-1", "above_valence_band_eV": 5.96, "below_conduction_band_eV": 0.58}], "capture_of_a_carrier": {"charge_before": 1, "captures": "electron", "zero_phonon_line_eV": 4.48, "relaxation_energy_eV": 0.57, "mean_phonon_energy_meV": 132, "huang_rhys_factor": 4.3, "classical_barrier_to_nonradiative_capture_eV": 6.66, "emission_peak_if_radiative_eV": 3.91, "emission_width_at_300_K_eV": 0.65}}}}, "agreement": "The functionals r²SCAN, HSE06 and DD-RSH-CAM agree that this defect can turn positive (a donor level) or negative (an acceptor level), and that it is stable at a charge of +2, +1, 0 and −1. A level counts here however deep it is, and needn't dope the crystal. Of the levels that can be compared, (+2/+1) differs most: r²SCAN, HSE06 and DD-RSH-CAM put it 13%, 4% and 6% of the way up their gaps, and differ by 9% of the gap. These results aren't independent: the hybrids start from r²SCAN's structures and spins, or from each other's, and try no other charge, and r²SCAN takes HSE06's band edges.", "formation_energy_from_the_elements_in_mid_gap": {"about": "The guest comes from its element at 0 K, and any atom that it replaces returns to its own, so no compound limits their chemical potentials. The Fermi level is in the middle of HSE06's gap, and each method has its own lowest charge there. The elements have r²SCAN's structures and magnetic orders in each method, but for weak moments and moves worth under 0.05 eV, and any change that r²SCAN found in a larger supercell is added in each. Unless it's noted otherwise, the r²SCAN and rev-vdW-DF2 values are VASP's, shifted by our DFT code's difference from it on single points in r²SCAN. The HSE06 value comes from the same code and supercells as its levels, with no dispersion forces. The rev-vdW-DF2 value comes from single points in VASP on r²SCAN's structures and spins, at each charge within 0.5 eV of the lowest in r²SCAN. HSE06's and rev-vdW-DF2's formation energies haven't been checked against measurements. HSE06's value rests on elemental V, and a hybrid is poorly suited to a metal with partly filled d bands. The shift of VASP's values is 0.28 eV downwards.", "r²SCAN": {"program": "VASP, shifted towards our DFT code", "charge": 0, "energy_eV": 5.76}, "HSE06": {"program": "our DFT code", "charge": 0, "energy_eV": 5.09, "by_charge_with_fermi_level_at_valence_band_top_eV": {"+2": 2.92, "+1": 3.17, "0": 5.09, "−1": 10.54}}, "rev-vdW-DF2": {"program": "VASP, shifted towards our DFT code", "charge": 0, "energy_eV": 6.36}, "agreement": {"on_the_sign": "they agree", "spread_eV": 1.27, "spread_as_percent_of_the_mean_size": 22}}, "explaining_quantities": {"about": "These are for the first supercell, and the charges that came out stable, except those whose energy is only an estimate. Each functional relaxes from the last one's structure, and stops once it's predicted to gain under 8 meV more (16 in r²SCAN, after its first step), so distances may be a few hundredths of an Å off its own minimum, or still the last one's. One k-point can split bonds that should be equal, by as much as 6% for a soft centre in a narrow gap, and so a splitting of that size doesn't show a real distortion. A guest's move off its site may be false too. Orbitals are Kohn–Sham ones at the supercell's one k-point, which misses the band edges, and count from that functional's own valence-band top with no correction for the cell's charge, so they aren't transition levels. The nearest atoms needn't all be bonded.", "host_band_edges_on_r²SCAN's_structure_with_the_mean_potentials_aligned": {"r²SCAN": {"valence_band_top_eV": 0.0, "conduction_band_bottom_eV": 4.98}, "HSE06": {"valence_band_top_eV": -0.7, "conduction_band_bottom_eV": 5.09}}, "host_static_permittivity_in_r²SCAN_principal_values": [6.9, 6.9, 6.9], "r²SCAN": {"moments_and_shares": "within VASP's atomic spheres", "nearest_atoms_of_the_replaced_atom_Å": {"N": [1.56, 1.56, 1.56, 1.56]}, "by_charge": {"+2": {"no_atom_moved_in_this_functional": true, "nearest_atoms_Å": {"N": [1.75, 1.75, 1.75, 1.76]}, "guest_off_its_site_Å": 0.03, "largest_move_of_a_host_atom_Å": 0.2, "the_cell's_moment_μB": 0, "highest_filled_orbital": {"eV": -0.35, "percent_on_the_guest": 1}, "lowest_empty_orbital": {"eV": 0.9, "percent_on_the_guest": 81}}, "+1": {"nearest_atoms_Å": {"N": [1.78, 1.78, 1.79, 1.79]}, "guest_off_its_site_Å": 0.03, "largest_move_of_a_host_atom_Å": 0.23, "the_cell's_moment_μB": 1, "moment_on_the_guest_μB": 0.94, "highest_filled_orbital": {"eV": 1.01, "percent_on_the_guest": 82}, "lowest_empty_orbital": {"eV": 1.69, "percent_on_the_guest": 84}}, "0": {"no_atom_moved_in_this_functional": true, "nearest_atoms_Å": {"N": [1.81, 1.81, 1.82, 1.82]}, "guest_off_its_site_Å": 0.01, "largest_move_of_a_host_atom_Å": 0.26, "the_cell's_moment_μB": 2, "moment_on_the_guest_μB": 1.8, "highest_filled_orbital": {"eV": 2.34, "percent_on_the_guest": 86}, "lowest_empty_orbital": {"eV": 4.75, "percent_on_the_guest": 64}}, "-1": {"nearest_atoms_Å": {"N": [1.85, 1.85, 1.87, 1.87]}, "guest_off_its_site_Å": 0.07, "largest_move_of_a_host_atom_Å": 0.32, "the_cell's_moment_μB": 3, "moment_on_the_guest_μB": 2.26, "highest_filled_orbital": {"eV": 4.7, "percent_on_the_guest": 67}, "lowest_empty_orbital": {"eV": 5.32, "percent_on_the_guest": 54}}}}, "HSE06": {"moments_and_shares": "Hirshfeld's and Voronoi's, in our DFT code", "nearest_atoms_of_the_replaced_atom_Å": {"N": [1.56, 1.56, 1.56, 1.56]}, "by_charge": {"+2": {"nearest_atoms_Å": {"N": [1.74, 1.74, 1.74, 1.74]}, "guest_off_its_site_Å": 0.02, "largest_move_of_a_host_atom_Å": 0.19, "the_cell's_moment_μB": 0, "highest_filled_orbital": {"eV": -0.38, "percent_on_the_guest": 0}, "lowest_empty_orbital": {"eV": 2.1, "percent_on_the_guest": 70}}, "+1": {"nearest_atoms_Å": {"N": [1.77, 1.77, 1.78, 1.78]}, "guest_off_its_site_Å": 0.02, "largest_move_of_a_host_atom_Å": 0.22, "the_cell's_moment_μB": 1, "moment_on_the_guest_μB": 0.88, "highest_filled_orbital": {"eV": 0.15, "percent_on_the_guest": 66}, "lowest_empty_orbital": {"eV": 3.08, "percent_on_the_guest": 73}}, "0": {"nearest_atoms_Å": {"N": [1.81, 1.81, 1.82, 1.82]}, "guest_off_its_site_Å": 0.01, "largest_move_of_a_host_atom_Å": 0.25, "the_cell's_moment_μB": 2, "moment_on_the_guest_μB": 1.67, "highest_filled_orbital": {"eV": 1.62, "percent_on_the_guest": 74}, "lowest_empty_orbital": {"eV": 5.76, "percent_on_the_guest": 37}}, "-1": {"nearest_atoms_Å": {"N": [1.84, 1.84, 1.86, 1.86]}, "guest_off_its_site_Å": 0.06, "largest_move_of_a_host_atom_Å": 0.31, "the_cell's_moment_μB": 3, "moment_on_the_guest_μB": 2.17, "highest_filled_orbital": {"eV": 4.78, "percent_on_the_guest": 47}, "lowest_empty_orbital": {"eV": 6.31, "percent_on_the_guest": 20}}}}, "DD-RSH-CAM": {"moments_and_shares": "Hirshfeld's and Voronoi's, in our DFT code", "nearest_atoms_of_the_replaced_atom_Å": {"N": [1.56, 1.56, 1.56, 1.56]}, "by_charge": {"+2": {"nearest_atoms_Å": {"N": [1.73, 1.73, 1.74, 1.74]}, "guest_off_its_site_Å": 0.02, "largest_move_of_a_host_atom_Å": 0.18, "the_cell's_moment_μB": 0, "highest_filled_orbital": {"eV": -0.39, "percent_on_the_guest": 0}, "lowest_empty_orbital": {"eV": 3.23, "percent_on_the_guest": 70}}, "+1": {"nearest_atoms_Å": {"N": [1.77, 1.77, 1.78, 1.78]}, "guest_off_its_site_Å": 0.02, "largest_move_of_a_host_atom_Å": 0.22, "the_cell's_moment_μB": 1, "moment_on_the_guest_μB": 0.91, "highest_filled_orbital": {"eV": -0.31, "percent_on_the_guest": 0}, "lowest_empty_orbital": {"eV": 4.2, "percent_on_the_guest": 72}}, "0": {"nearest_atoms_Å": {"N": [1.81, 1.81, 1.82, 1.82]}, "guest_off_its_site_Å": 0.01, "largest_move_of_a_host_atom_Å": 0.26, "the_cell's_moment_μB": 2, "moment_on_the_guest_μB": 1.71, "highest_filled_orbital": {"eV": 0.7, "percent_on_the_guest": 71}, "lowest_empty_orbital": {"eV": 6.68, "percent_on_the_guest": 32}}, "-1": {"nearest_atoms_Å": {"N": [1.85, 1.85, 1.86, 1.86]}, "guest_off_its_site_Å": 0.07, "largest_move_of_a_host_atom_Å": 0.32, "the_cell's_moment_μB": 3, "moment_on_the_guest_μB": 2.24, "highest_filled_orbital": {"eV": 4.7, "percent_on_the_guest": 49}, "lowest_empty_orbital": {"eV": 7.2, "percent_on_the_guest": 13}}}}}, "structure": {"host": {"relaxed_in": "r²SCAN", "relaxed_by": "our DFT code", "cell": {"a": 3.61}, "sites": [["B", "4a", 0, 0, 0], ["N", "4c", 0.25, 0.25, 0.25]], "starting_structure": "a measured one from the Crystallography Open Database"}, "defect_in_r²SCAN": {"supercell_vectors_Å": [[-7.219, 0.0, 7.219], [0.0, 7.219, 7.219], [-7.219, 7.219, 0.0]], "the_16_nearest_atoms_from_the_guest_by_charge_Å": {"+2": [["N", 1.02, 1.02, 0.98], ["N", -1.03, -1.02, 0.98], ["N", -1.0, 1.0, -1.04], ["N", 1.0, -1.0, -1.04], ["B", -0.02, 1.86, 1.83], ["B", 1.86, -0.02, 1.83], ["B", -1.86, 0.02, 1.83], ["B", 0.02, -1.86, 1.83], ["B", -1.86, 1.86, -0.01], ["B", 1.86, -1.86, -0.01], ["B", 1.86, 1.86, -0.05], ["B", -1.86, -1.86, -0.05], ["B", 0.02, 1.85, -1.89], ["B", 1.86, 0.02, -1.89], ["B", -0.02, -1.86, -1.89], ["B", -1.86, -0.02, -1.89]], "+1": [["N", -1.03, -1.06, 0.99], ["N", 1.03, 1.06, 0.99], ["N", 1.02, -1.04, -1.05], ["N", -1.01, 1.04, -1.05], ["B", -1.84, 0.0, 1.82], ["B", 1.84, 0.01, 1.82], ["B", 0.0, -1.86, 1.82], ["B", 0.0, 1.86, 1.82], ["B", -1.85, 1.86, -0.03], ["B", 1.85, -1.86, -0.03], ["B", -1.84, 0.0, -1.87], ["B", 1.84, 0.0, -1.87], ["B", -1.85, -1.86, -0.03], ["B", 1.85, 1.86, -0.03], ["B", 0.0, -1.85, -1.88], ["B", 0.0, 1.85, -1.88]], "0": [["N", 1.05, 1.05, 1.04], ["N", -1.05, -1.05, 1.04], ["N", 1.05, -1.05, -1.06], ["N", -1.05, 1.05, -1.06], ["B", 0.02, 1.84, 1.83], ["B", -1.84, -0.02, 1.83], ["B", 1.84, 0.02, 1.83], ["B", -0.02, -1.84, 1.83], ["B", 1.84, 1.84, 0.01], ["B", -1.84, 1.84, -0.03], ["B", 1.84, -1.84, -0.03], ["B", -1.84, -1.84, 0.01], ["B", 1.84, -0.02, -1.85], ["B", 0.02, -1.84, -1.85], ["B", -1.84, 0.02, -1.85], ["B", -0.02, 1.84, -1.85]], "-1": [["N", 1.09, -1.1, -1.01], ["N", -1.09, 1.1, -1.01], ["N", 1.06, 1.06, 1.11], ["N", -1.06, -1.06, 1.11], ["B", -1.84, 0.04, -1.77], ["B", 1.84, -0.04, -1.77], ["B", 0.04, -1.85, -1.77], ["B", -0.04, 1.85, -1.77], ["B", -1.83, 1.84, 0.05], ["B", 1.83, -1.83, 0.05], ["B", -1.83, -1.84, 0.1], ["B", 1.83, 1.84, 0.1], ["B", -1.82, -0.03, 1.89], ["B", 0.03, 1.83, 1.88], ["B", 1.83, 0.03, 1.89], ["B", -0.03, -1.83, 1.89]]}}}, "notes": {"on all the methods": ["Charges from +2 to −4 were calculated, in a supercell of 128 atoms whose images lie 10.2 Å apart. There, at one mean-value k-point, away from Γ, VASP relaxed 49 defect structures with PBEsol, and then, with r²SCAN, the best at each charge that the defect held. A relaxation stops, often at its first step in the second functional, once it is predicted to gain under 4 meV more in the first or 8 meV in the second (16 after its first step), and that gain is counted. One that runs out of steps may have up to 50 meV left. The size correction (after Kumagai and Oba) uses a static permittivity of 6.9. Of the structures in PBEsol, 16 began from random distortions, at charges of +2, +1, 0 and −1. Where PBEsol left other forms near the best there, the lowest few were relaxed in r²SCAN too. That stage found no clearly lower state that is counted.", "Only the nearest neighbours are listed, so longer bonds may be left out.", "Every value leaves out spin–orbit coupling, which in r²SCAN hardly changes the host's gap.", "The host was relaxed with its symmetry kept. On a coarser k-mesh that both codes took, VASP's gap with the supercell's PAW files differs from our DFT code's in HSE06 by −0.008 eV (−0.1%), and in DD-RSH-CAM by −0.005 eV (−0.1%).", "DD-RSH-CAM's share of exact exchange comes from the electronic permittivity in r²SCAN, and wasn't made self-consistent. Fitted to the screening in the random-phase approximation on r²SCAN's bands, its inverse range is 1.65 Å⁻¹.", "The search can still miss a lower structure. In 91 settled defects of a random sample, twelve further random starting structures at each charge that they held lowered the least energy at some Fermi level by over 0.1 eV in 11, in r²SCAN's first supercell. The median of those falls was 0.4 eV (17% of the gap), and the largest 1.9 eV. Counting unstable charges too, 27 of 424 states fell by over 0.1 eV. This record's values include no such further random structures.", "To scale any error here, 0.1 eV is 1.7% of this crystal's gap in HSE06. The tests and other runs of ours that the methods' notes cite mostly used earlier builds of the programs."], "on r²SCAN": ["Aligned by the mean electrostatic potential, HSE06's valence-band top lies 0.70 eV below r²SCAN's, and its conduction-band bottom 0.11 eV above r²SCAN's, whose gap is 4.98 eV with the supercell's settings. Unless it is said below, a deep level stays put while those edges move, so its depth changes by that edge's shift.", "With r²SCAN, VASP also relaxed the states that are stable or nearly so in a larger supercell, of 280 atoms whose images lie 13.0 Å apart, and corrected them likewise. That changed their energies by −0.12 eV at +2, −0.13 eV at +1, −0.20 eV at 0 and −0.29 eV at −1. The results include those changes, while the structures and the relaxation that follows a capture are the first cell's. Any other charge takes the change of the nearest one that was repeated. Counting from the valence-band top, the first cell alone gave (+2/+1) at 0.79 eV; (+1/0) at 2.33 eV; (0/−1) at 5.69 eV. A still larger cell might move the formation energy by up to as much again, either way.", "At a charge of +2, it has 4 N at 1.75 Å, where B had 4 N at 1.56 Å. At a charge of +1, with one unpaired electron and 86% of the atoms' spin on one V, it has 4 N at 1.78 Å, where B had 4 N at 1.56 Å. At a charge of 0, with two unpaired electrons and 90% of the atoms' spin on one V, it has 4 N at 1.82 Å, where B had 4 N at 1.56 Å. At a charge of −1, with three unpaired electrons and 89% of the atoms' spin on one V, it has 4 N at 1.86 Å, where B had 4 N at 1.56 Å.", "At a charge of +1 the defect can capture an electron from the conduction-band bottom, which frees 3.54 eV. The atoms then move, by 0.5 amu^½ Å in mass-weighted distance, and give 0.51 eV to phonons, so the emission peaks at 3.03 eV. Of that relaxation, 0.18 eV is the correction for the cell's size, mostly for the ions' polarisation beyond it. The motion and its forces are only those within the cell. By the forces that set off that motion, the phonons' mean energy is 129 meV, and so the Huang–Rhys factor is 3.9. That makes the band 0.60 eV wide at half its height in the cold, and 0.61 eV at 300 K. The two states' parabolas cross 4.5 eV up, which is the classical barrier to capture without light. Any error in HSE06's gap passes into these energies. Stiff modes rule the phonons' mean energy, so the Huang–Rhys factor is a lower bound. This isn't the light of a transition within V's own d or f shells, which wasn't calculated. In our tests of an earlier version of this method in GaN, emission peaks were 0.15 to 0.9 eV too low, or 4 to 26% of its gap.", "Where V has a partly filled d or f shell, its levels are less sure, since r²SCAN misplaces such a shell.", "With the Fermi level at the valence-band top, the formation energy is 25.50 eV at a charge of −3 and 33.90 eV at −4. By these runs those charges are never stable, and in a larger cell the defect may not keep them.", "N₂ is taken as no richer than at 1000 K and 1 bar, and all else is at 0 K.", "The supercell's shape and volume were held, and the strain around this V reaches its images, so the formation energies may be too high or too low.", "HSE06 often makes so wide a gap too narrow, by a few tenths of an eV or, in the widest, by over 2 eV, so levels may lie further from one edge or both than is given, and one just inside the true gap may be missed. The edges' error also passes into the formation energies of charged states, and of those with a shallow or localised carrier.", "The chemical potentials rest on energies at 0 K in r²SCAN, by our DFT code, of the elements, the host and any competing phases, each relaxed within its symmetry and searched for lower magnetic states in small cells. Those phases were picked from lists of known and predicted crystals by earlier calculations and learned potentials' estimates, so one may have been missed. Unmeasured cells that seem to be only the host with a little of the guest weren't counted.", "The formation energy depends only on the difference between the two chemical potentials, and other pairs may give the same."], "on HSE06": ["Our DFT code then relaxed the perfect cell and eight of the defect's structures in HSE06, on the same lattice. The perfect cell's atoms hardly moved. The valence-band top is the perfect cell's highest level, moved by HSE06's step from its k-point to the true top, and the gap of 5.8 eV is HSE06's by our DFT code.", "At each structure's end our DFT code searched for a lower electronic state, with the net spin free. The atoms were held in that search, so it can miss a state that is lower only once they have moved. For the states that count it found none more than 0.03 eV lower.", "With r²SCAN, VASP also relaxed the states that are stable or nearly so in a larger supercell, of 280 atoms whose images lie 13.0 Å apart, and corrected them likewise. That changed their energies by −0.12 eV at +2, −0.13 eV at +1, −0.20 eV at 0 and −0.29 eV at −1. HSE06 wasn't run in that cell, and its energies at those charges are given the same changes. Any other charge takes the change of the nearest one that was repeated.", "As the Fermi level rises through the gap, the defect's charge goes from +2 to +1, then 0, then −1. (+2/+1) lies 0.25 eV above the valence-band top and 5.54 eV below the conduction-band bottom. (+1/0) lies 1.91 eV above the valence-band top and 3.88 eV below the conduction-band bottom. (0/−1) lies 5.45 eV above the valence-band top and 0.34 eV below the conduction-band bottom.", "Counting from the valence-band top, the study from r²SCAN's energies, in the same gap, has (+2/+1) at 0.78 eV; (+1/0) at 2.25 eV; (0/−1) at 5.60 eV.", "At a charge of +2, it has 4 N at 1.74 Å, where B had 4 N at 1.56 Å. At a charge of +1, with one unpaired electron and 87% of the atoms' spin on one V, it has 4 N at 1.78 Å, where B had 4 N at 1.56 Å. At a charge of 0, with two unpaired electrons and 84% of the atoms' spin on one V, it has 4 N at 1.81 Å, where B had 4 N at 1.56 Å. At a charge of −1, with three unpaired electrons and 72% of the atoms' spin on one V, it has 4 N at 1.85 Å, where B had 4 N at 1.56 Å.", "In HSE06 some of the charge is in a band at a charge of −4, so that state is left out.", "The defect's own relaxation in HSE06 gained 0.03 eV at +2, 0.01 eV at +1, 0.01 eV at 0, 0.01 eV at −1, 0.04 eV at −2 and 0.01 eV at −3.", "At a charge of +1 the defect can capture an electron from the conduction-band bottom, which frees 3.88 eV. The atoms then move, by 0.5 amu^½ Å in mass-weighted distance, and give 0.53 eV to phonons, so the emission peaks at 3.35 eV. Of that relaxation, 0.18 eV is the correction for the cell's size, mostly for the ions' polarisation beyond it. The motion and its forces are only those within the cell. By the forces that set off that motion, the phonons' mean energy is 132 meV, and so the Huang–Rhys factor is 4.0. That makes the band 0.62 eV wide at half its height in the cold, and 0.63 eV at 300 K. The two states' parabolas cross 5.3 eV up, which is the classical barrier to capture without light. Any error in HSE06's gap passes into these energies. Stiff modes rule the phonons' mean energy, so the Huang–Rhys factor is a lower bound. This isn't the light of a transition within V's own d or f shells, which wasn't calculated. This hybrid's light, as it's calculated here, wasn't checked against measurement.", "Where V has a partly filled d or f shell, its levels are less sure, since its starting structures and spins come from semilocal functionals, and a hybrid too can misplace such a shell. That near the valence-band top, and at so high a charge, (+2/+1) may not lie in the gap at all, given the error of the correction for the cell's size.", "HSE06 often makes so wide a gap too narrow, by a few tenths of an eV or, in the widest, by over 2 eV, so levels may lie further from one edge or both than is given, and one just inside the true gap may be missed."], "on DD-RSH-CAM": ["Our DFT code then relaxed the perfect cell and eight of the defect's structures in DD-RSH-CAM, on the same lattice. The perfect cell's atoms hardly moved. The valence-band top is the perfect cell's highest level, moved by DD-RSH-CAM's step from its k-point to the true top, and the gap of 6.5 eV is DD-RSH-CAM's by our DFT code. DD-RSH-CAM's share of exact exchange falls from 100% at short range to 22% at long range, which is the inverse of the crystal's electronic permittivity, and is half way between at 0.3 Å.", "At each structure's end our DFT code searched for a lower electronic state, with the net spin free. The atoms were held in that search, so it can miss a state that is lower only once they have moved. For the states that count it found none more than 0.03 eV lower.", "With r²SCAN, VASP also relaxed the states that are stable or nearly so in a larger supercell, of 280 atoms whose images lie 13.0 Å apart, and corrected them likewise. That changed their energies by −0.12 eV at +2, −0.13 eV at +1, −0.20 eV at 0 and −0.29 eV at −1. DD-RSH-CAM wasn't run in that cell, and its energies at those charges are given the same changes. Any other charge takes the change of the nearest one that was repeated.", "As the Fermi level rises through the gap, the defect's charge goes from +2 to +1, then 0, then −1. (+2/+1) lies 0.39 eV above the valence-band top and 6.15 eV below the conduction-band bottom. (+1/0) lies 2.06 eV above the valence-band top and 4.48 eV below the conduction-band bottom. (0/−1) lies 5.96 eV above the valence-band top and 0.58 eV below the conduction-band bottom.", "Counting from the valence-band top, the study from r²SCAN's energies, in HSE06's gap of 5.8 eV, has (+2/+1) at 0.78 eV; (+1/0) at 2.25 eV; (0/−1) at 5.60 eV. That puts (+2/+1) 5.01 eV, (+1/0) 3.54 eV and (0/−1) 0.19 eV below HSE06's conduction-band bottom.", "At a charge of +2, it has 4 N at 1.74 Å, where B had 4 N at 1.56 Å. At a charge of +1, with one unpaired electron and 90% of the atoms' spin on one V, it has 4 N at 1.77 Å, where B had 4 N at 1.56 Å. At a charge of 0, with two unpaired electrons and 86% of the atoms' spin on one V, it has 4 N at 1.82 Å, where B had 4 N at 1.56 Å. At a charge of −1, with three unpaired electrons and 75% of the atoms' spin on one V, it has 4 N at 1.85 Å, where B had 4 N at 1.56 Å.", "In DD-RSH-CAM some of the charge is in a band at a charge of −4, so that state is left out.", "The defect's own relaxation in DD-RSH-CAM gained 0.05 eV at +2, 0.02 eV at +1, 0.01 eV at 0, 0.02 eV at −1, 0.05 eV at −2 and 0.01 eV at −3.", "At a charge of +1 the defect can capture an electron from the conduction-band bottom, which frees 4.48 eV. The atoms then move, by 0.5 amu^½ Å in mass-weighted distance, and give 0.57 eV to phonons, so the emission peaks at 3.91 eV. Of that relaxation, 0.18 eV is the correction for the cell's size, mostly for the ions' polarisation beyond it. The motion and its forces are only those within the cell. By the forces that set off that motion, the phonons' mean energy is 132 meV, and so the Huang–Rhys factor is 4.3. That makes the band 0.65 eV wide at half its height in the cold, and 0.65 eV at 300 K. The two states' parabolas cross 6.7 eV up, which is the classical barrier to capture without light. Any error in DD-RSH-CAM's gap passes into these energies. Stiff modes rule the phonons' mean energy, so the Huang–Rhys factor is a lower bound. This isn't the light of a transition within V's own d or f shells, which wasn't calculated. This hybrid's light, as it's calculated here, wasn't checked against measurement.", "Where V has a partly filled d or f shell, its levels are less sure, since its starting structures and spins come from semilocal functionals, and a hybrid too can misplace such a shell."]}, "run_times": ["HSE06 single point, with a search for lower states, in our DFT code, 2 runs (128 atoms): 215 to 998 s each on 8 vCPUs (AMD EPYC, Intel Xeon).", "HSE06 relaxation, with a search for lower states, in our DFT code, 9 runs (128 atoms): 81 to 3,473 s each on 8 vCPUs (AMD EPYC, Intel Xeon).", "HSE06 band edges of the host in our DFT code (2 atoms): 5 s on 16 vCPUs (AMD EPYC).", "DD-RSH-CAM single point, with a search for lower states, in our DFT code, 2 runs (128 atoms): 271 to 724 s each on 8 vCPUs (AMD EPYC, Intel Xeon).", "DD-RSH-CAM relaxation, with a search for lower states, in our DFT code, 9 runs (128 atoms): 178 to 5,910 s each on 8 vCPUs (AMD EPYC, Intel Xeon).", "DD-RSH-CAM band edges of the host in our DFT code (2 atoms): 8 s on 16 vCPUs (AMD EPYC).", "HSE06 single point of a reference in our DFT code, 2 runs (1 to 12 atoms): 19 to 29 s each on 8 vCPUs (AMD EPYC).", "r²SCAN single point, with a search for lower states, in our DFT code, 5 runs (128 atoms): 38 to 309 s each on 8 vCPUs (AMD EPYC, Intel Xeon).", "r²SCAN single point of a reference in our DFT code, 2 runs (1 to 12 atoms): 3 to 5 s each on 8 vCPUs (AMD EPYC, Intel Xeon).", "G₀W₀ of the host in our DFT code (2 atoms): 7 s on 16 vCPUs (AMD EPYC).", "G₀W₀ of a doped supercell in our DFT code (128 atoms): 145 s on 16 vCPUs (Intel Xeon)."]}